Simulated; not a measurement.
{"formula": "EuVO4", "space_group": "I4_1/amd", "property": "relaxed structure and ground state", "method": {"name": "vdW-DF-cx", "program": "VASP 6.6.1", "in_general": "The crystal is relaxed with density functional theory in VASP, a plane-wave PAW code, using vdW-DF-cx, a nonlocal van der Waals functional, with spin. DFT starts from a learned potential's guess (PET-MAD or PET-OMat) where that lies near the starting structure, and from the starting structure too where the guess goes far. A few collinear magnetic orders are tried wherever a moment survives, and the relaxation keeps the starting symmetry unless such an order lowers it. All this is at 0 K, for perfectly ordered crystals, without zero-point energy, spin–orbit coupling or a Hubbard U. VASP gives the energies, forces and stresses, and our own optimiser moves the atoms and the cell, with the stress corrected for the finite cutoff.", "caveats": ["The ground state's runs didn't search the filling of the open d or f shell, so a state of lower energy, perhaps with a gap, may have been missed."]}, "notes": ["Eu's 4f electrons are in the valence. Functionals often place such levels poorly, and we haven't tested vdW-DF-cx on them."], "caution": "Some of these results are doubtful; see the notes after them.", "values": {"volume_Å3_per_atom": 13.95, "density_g_per_cm3": 5.3, "formation_energy_eV_per_atom": -2.837, "band_gap_eV": 0.0, "magnetic_order": "ferromagnetic", "net_spin_moment_μB_per_formula_unit": 6.0, "largest_atomic_spin_moment_μB": 6.0}, "structure": {"origin_choice": 2, "cell": {"a": 7.254, "c": 6.361}, "sites": [["Eu", "4a", 0, 0.75, 0.125], ["V", "4b", 0, 0.25, 0.375], ["O", "16h", 0, 0.0675, 0.204]], "relaxed_in": "vdW-DF-cx", "starting_structure": "a calculated one from the Materials Project", "before_relaxation": {"space_group": "I4_1/amd", "origin_choice": 2, "cell": {"a": 7.295, "c": 6.402}, "sites": [["Eu", "4a", 0, 0.75, 0.125], ["V", "4b", 0, 0.25, 0.375], ["O", "16h", 0, 0.0685, 0.2043]]}}, "notes_on_the_results": {"notes": ["Relaxed EuVO₄: space group I4_1/amd, 12 atoms in the primitive cell, 13.95 Å³ per atom, 5.30 g/cm³", "Neighbours: Eu has 8 O (4 at 2.36 and 4 at 2.48 Å) [distorted EuO₈ triangular dodecahedron]. V has 4 O at 1.71 Å [VO₄ tetrahedron, angles 101 to 114°]. O has 1 V at 1.71 Å and 2 Eu at 2.36 and 2.48 Å. The shortest Eu–V distance is 3.18 Å, Eu–Eu 3.96 Å and V–V 3.96 Å.", "Formation energy: −2.837 eV per atom, from bcc Eu (space group Im-3m, antiferromagnetic in vdW-DF-cx), bcc V (space group Im-3m) and O₂ molecules.", "A moment of about 6 μB marks Eu as trivalent, or nearly so. The real trivalent ion has no moment in its ground state, since its orbital moment, which is left out here, cancels its spin. Functionals also tend to put its one empty majority-spin 4f level too low, which can make a gap far too narrow.", "Magnetism: ferromagnetic, with a net moment of 6.00 μB per formula unit (μ₀M = 0.836 T). The moments within atomic spheres, whose radii are about 0.4 of each atom's shortest bond and so grow with it, are Eu 6.00, O −0.05 μB.", "This is the lowest state found from 21 collinear starts. On one structure close to the final one, rougher runs with fewer k-points give the states these energies in meV per Eu, by the share of Eu–Eu pairs that are opposed: parallel, 0; 1/4 at 3.96 Å and 3/4 at 5.99 Å, +24; half at 3.96 Å and half at 5.99 Å, +24; 3/4 at 3.96 Å and 1/4 at 5.99 Å, +39; all at 3.96 Å and all at 5.99 Å, +47. With each relaxed and with the full k-points, the best other state (1/4 at 3.96 Å and 1/4 at 5.99 Å) lies 15.3 meV per Eu higher.", "The starting symmetry leaves electrons in a partly filled degenerate level, so strains that split it were tried too, and led to this state.", "Spin–orbit coupling, which is left out here, splits an f shell's levels by itself, so the real crystal may have no such gain and no such distortion.", "Band gap (vdW-DF-cx): none, so it is a metal. The density of states at the Fermi level, averaged over about 0.1 eV, is 1.87 per eV per atom. Its spin polarisation is 100%, in favour of the majority spin. It is a half-metal: the minority spin has a gap of 3.19 eV, with the Fermi level 0.66 eV above the gap's lower edge."], "on_the_method": {"caveats": ["A moment of about 6 μB marks Eu as trivalent, or nearly so. The real trivalent ion has no moment in its ground state, since its orbital moment, which is left out here, cancels its spin. Functionals also tend to put its one empty majority-spin 4f level too low, which can make a gap far too narrow."]}}, "run_times": {"this_calculation": ["VASP, vdW-DF-cx single point, 18 runs (12 atoms, spin-polarised): from 86 s to 17 min (both of those: 45 k-points, light settings) on 16 vCPUs, summing to 75 min.", "VASP, vdW-DF-cx single point, 14 runs (spin-polarised): from 4.9 min (24 atoms, 36 k-points, light settings) to 86 min (48 atoms, 64 k-points) on 32 vCPUs, summing to 6.3 h.", "The learned potential PET-OMat, finite-difference Hessian to precondition DFT's relaxation, 9 runs: from 7 s (12 atoms) to 14 s (24 atoms) on 4 vCPUs, summing to 89 s.", "VASP, vdW-DF-cx relaxation, 3 runs (12 atoms, spin-polarised): from 13 min (5×5×5 k-mesh, 4 steps) to 22 min (256 k-points, 3 steps) on 16 vCPUs (AMD EPYC), summing to 57 min.", "VASP, vdW-DF-cx relaxation, 6 runs (spin-polarised): from 24 min (24 atoms, 63 k-points, 4 steps) to 7.6 h (48 atoms, 64 k-points, 9 steps) on 32 vCPUs, summing to 12 h.", "VASP, vdW-DF-cx single point with band energies (12 atoms, 256 k-points, bands at 172 k-points, spin-polarised): 21 min on 16 vCPUs (AMD EPYC).", "Together these used 628 vCPU-hours."]}}